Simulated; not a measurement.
{"formula": "SrMn4P2", "space_group": "Cmmm", "property": "plasma frequency and Fermi velocity", "method": {"name": "r²SCAN", "program": "The DFT code and BoltzTraP2 26.3.1", "known_error": "In our tests on 28 metals, its plasma frequencies missed the measured ones by 13% in the median and were mostly too high, most of all in the magnets Fe and FeSn, at 1.7 and 2.6 times the measured."}, "notes": ["BoltzTraP2 interpolated the bands from 405 irreducible k-points. The sums over the Fermi surface are at 300 K, without spin–orbit coupling. The plasma frequency is Drude's, unscreened. All electrons are taken to have one mean free path λ, which isn't calculated. Correlations that make electrons heavier are left out.", "These are the figures of the magnetic order that is given, and can change much with that order.", "The remaining notes are on the crystal's structure and ground state.", "r²SCAN can give a metal moments that are too large, or that the real one lacks, and can choose the wrong order.", "r²SCAN's large moments on Mn made several metals' volumes over 5% too large in our tests."], "structure": {"cell": {"a": 3.774, "b": 16.41, "c": 3.907}, "sites": [["Sr", "2a", 0, 0, 0], ["Mn", "4i", 0, 0.308, 0], ["Mn", "4j", 0, 0.1954, 0.5], ["P", "4j", 0, 0.3933, 0.5]], "relaxed_in": "r²SCAN", "starting_structure": "a calculated one from the Alexandria database"}, "values": {"plasma_frequency_eV": 2.57, "rms_fermi_velocity_1e5_m_per_s": 3.41, "resistivity_times_mean_free_path_1e-16_ohm_m2": 26.5, "lowest_plasma_frequency_eV": 0.98, "highest_plasma_frequency_eV": 3.18, "resistivity_times_mean_free_path_along_best_axis_1e-16_ohm_m2": 17.1, "resistivity_times_mean_free_path_along_worst_axis_1e-16_ohm_m2": 161}, "ground_state": {"method": "r²SCAN", "program": "dft", "energy_above_hull_meV_per_atom": 95, "magnetic_order": "antiferromagnetic"}, "notes_on_the_results": {"notes": ["The plasma frequency is 3.18 eV along a, 2.96 along c and 0.98 along b, with a root mean square of 2.57. On their own k-mesh, these sums have 0.38 states per eV and atom at the Fermi level.", "The resistivity times λ is 17.1 × 10⁻¹⁶ Ω m² along a, 20.6 along c and 161 along b, with a harmonic mean of 26.5."]}, "run_times": {"this_property": ["r²SCAN single point with band energies, 5 runs (14 atoms, 400 k-points, spin-polarised): from 25 s (bands at 70 k-points) to 60 s (bands at 320 k-points) on 16 vCPUs, summing to 3.6 min.", "BoltzTraP2, band interpolation and Boltzmann transport, 3 runs (14 atoms): from 5 s (16 bands, 70 irreducible k-points) to 7 s (18 bands, 405 irreducible k-points) on 4 vCPUs (AMD EPYC), summing to 17 s.", "Together these used 59 vCPU-minutes."]}}